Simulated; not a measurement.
{"formula": "La5Si2Bi", "space_group": "I4/mcm", "property": "magnetic moments under pressure", "method": {"name": "r²SCAN, from cells of slightly less and more volume with the shape and atoms relaxed, at 0 K", "program": "dft", "known_error": "In our tests of r²SCAN on three strongly magnetic metals, the net moment's fall with pressure was within 12% of the measured one in two of them, but three times too small in YFe₂, and in 29 crystals whose d ln m/d ln V was 1 or more, another meta-GGA found no magnetic order in half, and typically differed by a factor of two in the rest."}, "notes": ["The values leave out spin–orbit coupling.", "The remaining notes are on the crystal's structure and ground state.", "r²SCAN can give a metal moments that are too large, or that the real one lacks, and can choose the wrong order."], "caution": "The crystal's structure or ground state is in some doubt; see the notes after the results.", "values": {"log_moment_slope_with_log_volume": 0.89, "hydrostatic_bulk_modulus_GPa": 48.3}, "structure": {"cell": {"a": 8.139, "c": 14.941}, "sites": [["La", "4c", 0, 0, 0], ["La", "16l", 0.1723, 0.6723, 0.1362], ["Si", "8h", 0.3854, 0.8854, 0], ["Bi", "4a", 0, 0, 0.25]], "relaxed_in": "r²SCAN", "starting_structure": "a calculated one from the Alexandria database"}, "ground_state": {"method": "r²SCAN", "program": "dft", "energy_above_hull_meV_per_atom": 16, "magnetic_order": "ferromagnetic"}, "notes_on_the_results": {"notes": ["With 2% less and more volume (steps of 0.02 in ln V), and the shape and atoms relaxed, in the same magnetic order, the pressure changes by +1.00 and −0.93 GPa, which is a bulk modulus of 48.3 GPa. Each 1% of volume changes a by 0.22% and c by 0.57%.", "The integral of the spin density's size, which is 0.39 μB per atom, changes by −1.83% when squeezed and by +1.74% when stretched, so d ln m/d ln V is 0.89. The net moment changes by −0.033 and +0.029 μB per formula unit.", "The remaining notes are on the crystal's structure and ground state.", "Started from a learned potential's guess instead, DFT relaxes the crystal into another form, with space group I4/mcm and 31.46 Å³ per atom, which is 10 meV per atom lower.", "Another structure of this formula, one from Alexandria in space group I4/mcm too but with its atoms arranged differently, lies 10 meV per atom below the crystal.", "Spin–orbit coupling takes the ground state's density of states at the Fermi level from 0.67 to 0.95 per eV per atom. So large a change may come from a sharp peak, and is then unreliable."]}, "run_times": {"this_property": ["r²SCAN relaxation in a fixed cell, 5 runs (16 atoms, 200 k-points, spin-polarised): from 49 s (2 steps) to 90 s (4 steps) on 16 vCPUs (AMD EPYC), summing to 5.4 min."]}}